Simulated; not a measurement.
{"formula": "Sc6AlSn", "space_group": "P4/mmm", "property": "magnetic moments under pressure", "method": {"name": "r²SCAN, from cells of slightly less and more volume with the shape and atoms relaxed, at 0 K", "program": "dft", "known_error": "In our tests of r²SCAN on three strongly magnetic metals, the net moment's fall with pressure was within 12% of the measured one in two of them, but three times too small in YFe₂, and in 29 crystals whose d ln m/d ln V was 1 or more, another meta-GGA found no magnetic order in half, and typically differed by a factor of two in the rest."}, "notes": ["The values leave out spin–orbit coupling.", "The remaining notes are on the crystal's structure and ground state.", "r²SCAN can give a metal moments that are too large, or that the real one lacks, and can choose the wrong order."], "values": {"log_moment_slope_with_log_volume": 0.45, "hydrostatic_bulk_modulus_GPa": 67.3}, "structure": {"cell": {"a": 4.477, "c": 8.977}, "sites": [["Sc", "1a", 0, 0, 0], ["Sc", "1b", 0, 0, 0.5], ["Sc", "4i", 0, 0.5, 0.2447], ["Al", "1c", 0.5, 0.5, 0], ["Sn", "1d", 0.5, 0.5, 0.5]], "relaxed_in": "r²SCAN", "starting_structure": "a calculated one from the Alexandria database"}, "ground_state": {"method": "r²SCAN", "program": "dft", "energy_above_hull_meV_per_atom": 25, "magnetic_order": "ferromagnetic"}, "notes_on_the_results": {"notes": ["With 2% less and more volume (steps of 0.02 in ln V), and the shape and atoms relaxed, in the same magnetic order, the pressure changes by +1.39 and −1.30 GPa, which is a bulk modulus of 67.3 GPa. Each 1% of volume changes a by 0.34% and c by 0.33%.", "The integral of the spin density's size, which is 0.59 μB per atom, changes by −0.94% when squeezed and by +0.88% when stretched, so d ln m/d ln V is 0.45. The net moment changes by −0.037 and +0.033 μB per formula unit."]}, "run_times": {"this_property": ["r²SCAN relaxation in a fixed cell, 5 runs (8 atoms, 486 k-points, spin-polarised, 1 step): 8 to 13 s each on 16 vCPUs (AMD EPYC), summing to 53 s."]}}